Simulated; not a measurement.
{"formula": "KAgNpBr6", "space_group": "P-31c", "property": "electric field gradients and quadrupole couplings", "method": {"name": "r²SCAN+U (U = 1 eV on Np)", "program": "dft", "known_error": "In our tests on 74 crystals, none a known magnet or with a U, 83 quadrupole couplings lay typically 10% from the measured ones, but small ones can be far off, and in four salts with nearly degenerate d orbitals Fe's Mössbauer splittings were mostly 1.6 to 3 times too large."}, "notes": ["The gradients are for atoms at rest. Vzz is the tensor's principal value of largest size. A coupling is the size of eQVzz/h, for the isotope's tabulated quadrupole moment Q (Stone, IAEA, INDC(NDS)-0833, 2021).", "Spin–orbit coupling is left out, which can move the gradients at and beside Np. In our tests it moved some heavy elements' by next to nothing, and Bi's in Bi₂Se₃ by over half.", "The gradients are those of the magnetic state, whose order, uneven filling of the orbitals or slight distortion can give a site a gradient or an asymmetry that the structure's symmetry forbids. Where it makes a site's atoms differ, the largest is given. An NQR line leaves out the hyperfine field of that order, which would split it.", "The remaining notes are on the crystal's structure and ground state.", "The ground state's moments on neptunium are the spins alone, without the orbital moments that spin–orbit coupling brings. The real moments on neptunium, and their order, may be quite different, or they may vanish.", "r²SCAN+U can choose the wrong magnetic order, or give one to a crystal that really has none."], "caution": "The crystal's structure or ground state is in some doubt; see the notes after the results.", "structure": {"cell": {"a": 7.223, "c": 14.547}, "sites": [["K", "2b", 0, 0, 0], ["Ag", "2c", "1/3", "2/3", 0.25], ["Np", "2d", "2/3", "1/3", 0.25], ["Br", "12i", 0.0113, 0.3647, 0.6382]], "relaxed_in": "r²SCAN+U (U = 1 eV on Np)", "starting_structure": "a calculated one from the Alexandria database"}, "values": {"sites": {"K": {"Vzz_1e21_V_per_m2": -0.48, "asymmetry": 0.0, "isotope": "39K", "quadrupole_coupling_size_MHz": 0.703, "highest_NQR_line_MHz": 0.351}, "Ag": {"Vzz_1e21_V_per_m2": 0.62, "asymmetry": 0.0}, "Np": {"Vzz_1e21_V_per_m2": null}, "Br": {"Vzz_1e21_V_per_m2": -11.0, "asymmetry": 0.71, "Vzz_axis": "at 90° to its shortest bond (to Np)", "isotope": "79Br", "quadrupole_coupling_size_MHz": 82.0, "highest_NQR_line_MHz": 44.3}}}, "ground_state": {"method": "r²SCAN+U", "program": "dft", "energy_above_hull_meV_per_atom": 11, "magnetic_order": "ferromagnetic", "kind_of_order_is_decided_in_this_method": false}, "notes_on_the_results": {"notes": ["In 10²¹ V/m², Vzz comes out as −4.44 (asymmetry 0.00) at Np. That isn't given as a value, since the f shell may be partly filled, and this calculation can't be relied on for which of its orbitals are filled.", "By Löwdin's projections, Br's p orbital along the axis of Vzz holds 1.87 electrons, and the two across it 1.77 each on average. These counts move charge from anions to cations, so they compare only between sites with like neighbours, and to about 0.03 electron. In our tests an imbalance of under 0.2 electron followed the gradient poorly.", "The remaining notes are on the crystal's structure and ground state.", "The magnetic order is undecided, since the lowest states are too close to rank with confidence. The spins lie 7.2 Å or more apart and hardly couple, so they would be paramagnetic at all but the lowest temperatures.", "The gap depends on the order: in r²SCAN+U and on the same k-points, another state, with opposed spins and no net moment, has a gap that is 0.05 eV wider.", "The electrons with a U may settle in several states, and this is the lowest that a search found in this cell."]}, "run_times": {"this_property": ["r²SCAN+U single point with electric field gradients (18 atoms, 75 k-points, spin-polarised): 44 s on 16 vCPUs (Intel Xeon).", "r²SCAN+U single point (18 atoms, 75 k-points, spin-polarised): 47 s on 16 vCPUs (Intel Xeon).", "Together these used 24 vCPU-minutes."]}}